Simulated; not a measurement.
{"formula": "MgCoF4", "space_group": "I-42m", "property": "Bader charges", "method": {"name": "r²SCAN+U (U = 2.3 eV on Co), with Bader's analysis of the density", "program": "our DFT code", "known_error": "In our tests on over 100 crystals, our DFT code's and VASP's mean charges of an element differed by 0.01 e in the median, and by about 0.3 e at most, in perchlorates, where our DFT code's match a calculation with all the electrons."}, "notes": ["Sites are numbered by element in the order of the structure's list, and are given only where an element's atoms differ by 0.05 e or more.", "A Bader charge is not an oxidation state: in a salt it's usually smaller, and in an alloy it also counts how the atoms share the space.", "Our own script averages the atoms' charges, and gives any maximum of the density on a bond between two like atoms of a non-metal or metalloid to those atoms.", "The remaining notes are on the crystal's structure and ground state.", "In our tests on five chlorides and bromides, the gap in r²SCAN with a U was up to 1.5 eV too narrow. We have tested no fluoride, whose gap may be several eV too narrow.", "r²SCAN+U can choose the wrong magnetic order, or give one to a crystal that really has none."], "values": {"mean_charges_e": {"Mg": 1.81, "Co": 1.56, "F": -0.84}, "charges_of_unlike_sites_e": {"F1": -0.87, "F2": -0.82}, "mean_basin_volumes_Å3": {"Mg": 4.8, "Co": 9.2, "F": 12.5}}, "structure": {"cell": {"a": 4.953, "c": 10.457}, "sites": [["Mg", "4c", 0, 0.5, 0], ["Co", "4e", 0, 0, 0.2251], ["F", "8i", 0.2243, 0.2243, 0.0856], ["F", "8i", 0.2275, 0.2275, 0.343]], "relaxed_in": "r²SCAN+U (U = 2.3 eV on Co)", "starting_structure": "a calculated one from the Alexandria database"}, "ground_state": {"method": "r²SCAN+U", "program": "our DFT code", "energy_above_hull_meV_per_atom": 81, "magnetic_order": "antiferromagnetic"}, "notes_on_the_results": {"notes": ["The remaining notes are on the crystal's structure and ground state.", "Another structure of this formula, one from Alexandria in space group I4_1md, lies 79 meV per atom below the crystal."]}, "run_times": {"this_property": ["Our DFT code, r²SCAN+U single point with Bader charges (12 atoms, 288 k-points, spin-polarised): 64 s on 4 vCPUs (AMD EPYC)."]}}